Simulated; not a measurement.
{"property": "hyperfine couplings of a paramagnetic defect, as ESR and ENDOR would see them", "host": "wurtzite GaN", "formula": "GaN", "defect": "Ca on a site of Ga next to Ca on a site of Ga", "symbol": "Ca_Ga–Ca_Ga", "charge": -1, "spin_S": "1/2", "method": "Every coupling is calculated by DFT, and not measured, in the plane-wave PAW program VASP 6.6.1 (a patched build), with the tensors as in Szász, Hornos, Marsman and Gali (Phys. Rev. B 88, 075202). Each is under its method's name: the screened hybrid HSE06; DD-PBE0, an unscreened hybrid with a share of 1/ε∞ = 0.184 of exact exchange (with ε∞ from r²SCAN in our DFT code); the meta-GGA r²SCAN; or the GGA PBEsol. With less exact exchange a trapped carrier tends to spread further. The cell has 156 sites, on r²SCAN's lattice from our DFT code, with the Γ point alone, a cutoff of 405 eV and the PAW files Ca_sv_GW, Ga_d_GW and N. The starting structure and the spin came from an earlier search over sites, shapes and spins, in r²SCAN and HSE06 in our DFT code. HSE06 relaxed it at that spin, aiming at forces under 0.05 eV/Å. Each method was then made self-consistent at that one structure and spin, from HSE06's orbitals. To show the one k-point's error, which is probably smaller in the hybrids, PBEsol was also run on a 2×2×2 Monkhorst–Pack mesh. The contact term includes VASP's perturbative term for the core's polarisation at N, which VASP finds with a GGA's potential in every method. It leaves out the frozen core's polarisation at Ca and Ga. The calculation is scalar-relativistic, with no spin–orbit coupling, and so has no g shift and no orbital term. It has no vibrations either. Nuclear spins, moments and abundances are from EasySpin's table, after Stone (IAEA INDC(NDS)-0658 and 0650).", "lab_check": "For nuclei other than transition-metal guests' own, the method passed its check against 73 measured couplings of 45 centres: HSE06's median error in a coupling's size was 7%, with 65 within 30%. DD-PBE0's was 7%, r²SCAN's 10% and PBEsol's 19%. HSE06's median error in 16 measured quadrupole couplings' sizes was 8%, and 58 of 71 centres had the point group of their source's model. Signs weren't checked, and many of the measured values were read from abstracts or from others' tables. Another 8 measured centres have no finished calculation.", "known_error": "In tests in HSE06 on a few centres, the largest coupling of the atom with the most spin changed by up to 7% in a cell twice as large (5 centres, in SiC, AlN, Si₃N₄ and HfO₂), by up to 3% with a higher cutoff and finer grids (9 centres), and by under 1% when relaxed further (10). In the first two of those tests, weaker couplings changed by up to 11% and 6%. All of those were at the Γ point. For five more centres in smaller cells of InGaZnO₄, In₂O₃ and ZnO, three of them at a mean-value point, the higher cutoff and finer grids changed none by over 4%. In narrower gaps the spin reaches further, and the errors are larger: for Se⁺ in Si, in PBEsol, 512 sites on a mesh changed the nearest Si's coupling by about 20%, and a weaker one by over a factor of two. Each PAW file was tested on a few small radicals or free ions, against all-electron X2C in PySCF in the same functional, with the coupling's operator by our own code. Each isotope below has VASP's error in a for the worst test with s-like spin, and for the worst with pure p or d spin, whose a comes from polarisation alone, where there was such a test. Those errors are percentages of the all-electron HSE06 value, and a positive one lies on the side away from zero. With p or d spin, much of r²SCAN's and PBEsol's difference from HSE06 in a is this error in the core's treatment, so b and the atoms' spins compare the functionals more fairly. The field gradients weren't tested in that way. Quadrupole couplings of B, Zn, Ga, Ge and In may be somewhat off. Searching 61 defects again, with three times the random moves, found a lower state at 7 of their 183 stable charges (4%).", "definitions": "Couplings are for H = S·A·I, with the state's whole spin S, and include the sign of the isotope's magnetic moment. The isotropic part a is the contact term. The axial part b is half of the dipolar principal value of largest size, so an axial tensor has a + 2b along its axis and a − b across it. At g = 2, 28.0 MHz splits a line by 1 mT. Vzz is the electric field gradient's principal value of largest size, and η is |Vxx − Vyy|/|Vzz|. In the methods other than HSE06, b and Vzz are from the principal values whose axes lie nearest to HSE06's. An atom's spin is the net spin, in electrons, of all the space that is nearer to it than to any other atom, so a vacancy's is shared among its neighbours. The parts by angular momentum are those within its PAW sphere, which misses much of a diffuse orbital and can take in some of a neighbour's. Places are in Å from the defect's middle. They and the axes are in the Cartesian frame of the primitive cell below. A small v is a vacancy.", "structure_in_HSE06": {"in_words": "One Ca lies on a 4-fold site of Ga, with 4 N at 2.20 to 2.24 Å. One Ca lies on a 4-fold site of Ga, with 5 N at 2.20 to 2.93 Å. Those two atoms are 3.26 Å apart.", "atoms_as_element_x_y_z_spin": ["Ca 0.80 -0.45 1.35 0.04", "Ca -0.80 0.45 -1.35 0.01", "N -2.64 -0.61 -1.87 0.00", "N -0.78 2.59 -1.86 0.00", "N 2.64 0.58 0.73 0.01", "N 0.80 -2.57 0.72 0.01", "N 1.08 -0.61 -1.81 0.00", "N -1.11 0.64 0.92 0.82", "N 0.79 -0.46 3.59 0.01"]}, "spin_on_all_atoms_by_element": {"HSE06": {"Ca": 0.05, "Ga": -0.01, "N": 0.96}, "DD-PBE0": {"Ca": 0.05, "Ga": -0.01, "N": 0.96}, "r²SCAN": {"Ca": 0.05, "Ga": -0.02, "N": 0.97}, "PBEsol": {"Ca": 0.04, "Ga": 0.0, "N": 0.95}, "PBEsol on the mesh": {"Ca": 0.05, "Ga": 0.0, "N": 0.95}}, "isotopes": {"⁴³Ca": {"I": "7/2", "γ/2π_MHz/T": -2.869, "Q_barn": -0.0408, "natural_abundance_percent": 0.135, "tests_on_radicals": {"with s-like spin": {"all_electron_a_in_HSE06_MHz": -299, "VASP's_error_percent": {"HSE06": 2, "r²SCAN": 3, "PBEsol": 3}}, "VASP's_error_in_b_in_HSE06_percent": -3}}, "⁶⁹Ga": {"I": "3/2", "γ/2π_MHz/T": 10.248, "Q_barn": 0.171, "natural_abundance_percent": 60.108, "tests_on_radicals": {"with s-like spin": {"all_electron_a_in_HSE06_MHz": 1783, "VASP's_error_percent": {"HSE06": -1, "r²SCAN": -3, "PBEsol": 0}}, "with pure p spin": {"all_electron_a_in_HSE06_MHz": -310, "VASP's_error_percent": {"HSE06": 22, "r²SCAN": 31, "PBEsol": 5}}, "VASP's_error_in_b_in_HSE06_percent": -2}}, "¹⁴N": {"I": "1", "γ/2π_MHz/T": 3.078, "Q_barn": 0.02044, "natural_abundance_percent": 99.632, "tests_on_radicals": {"with s-like spin": {"all_electron_a_in_HSE06_MHz": 127, "VASP's_error_percent": {"HSE06": 2, "r²SCAN": 13, "PBEsol": 5}}, "with pure p spin": {"all_electron_a_in_HSE06_MHz": 26.2, "VASP's_error_percent": {"HSE06": 6, "r²SCAN": 67, "PBEsol": 22}}, "VASP's_error_in_b_in_HSE06_percent": 3}}}, "about_the_shells": "No symmetry was imposed on the runs. The approximate point group has those of the crystal's operations that keep the nearby atoms within 0.07 Å (0.2 Å in a flexible network, if its bonds match), and the main spins and their couplings within 15%, in HSE06 or on a mesh if one was run. Spins and tensors are averaged over it, since the supercell and its k-point often have less symmetry than the defect. Where they split like nuclei by more than that, the group found is too low. A shell is the nuclei of one element that lie about as far from the defect's middle and whose principal values match within about 5% of the largest, by symmetry or by chance. Its values are their mean, and its place, neighbours and axis are those of one of them. Only the defect's own atoms, those with the most spin and the most strongly coupled are given, and none that lies nearly as close to the defect's image in the next cell. The values are for one frozen structure, whose spin can be gathered on fewer atoms than ESR finds. A real centre that hops or tunnels between like distortions shows their average, and one on another of the host's sites may differ.", "approximate_point_group": "Cs", "shells": [{"nucleus": "⁴³Ca", "count": 1, "role": "the defect's own", "place_Å": "0.80 -0.45 1.35", "from_the_nearest_atom_with_the_most_spin_Å": 2.24, "neighbours": "4 N at 2.20 to 2.24 Å", "spin_on_each_atom": {"HSE06": 0.037, "DD-PBE0": 0.037, "r²SCAN": 0.036, "PBEsol": 0.034, "PBEsol on the mesh": 0.034}, "spin_in_its_sphere_in_HSE06": {"s": 0.006, "p": 0.009, "d": 0.023}, "isotropic_a_MHz": {"HSE06": -17.6, "DD-PBE0": -13.9, "r²SCAN": -11.4, "PBEsol": 2.71, "PBEsol on the mesh": 2.62}, "axial_b_MHz": {"HSE06": -5.85, "DD-PBE0": -5.92, "r²SCAN": -6.0, "PBEsol": -5.43, "PBEsol on the mesh": -5.64}, "principal_values_in_HSE06_MHz": [-29.3, -11.8, -11.6], "axis_of_b_in_HSE06": "0.86 -0.50 0.05", "quadrupole_coupling_eQVzz/h_MHz": {"HSE06": -3.1, "DD-PBE0": -3.08, "r²SCAN": -2.92, "PBEsol": -2.46, "PBEsol on the mesh": -2.58}, "η_in_HSE06": 0.61}, {"nucleus": "⁴³Ca", "count": 1, "role": "the defect's own", "place_Å": "-0.80 0.45 -1.35", "from_the_nearest_atom_with_the_most_spin_Å": 2.29, "neighbours": "5 N at 2.20 to 2.93 Å", "spin_on_each_atom": {"HSE06": 0.012, "DD-PBE0": 0.012, "r²SCAN": 0.01, "PBEsol": 0.012, "PBEsol on the mesh": 0.013}, "spin_in_its_sphere_in_HSE06": {"p": 0.003, "d": 0.007}, "isotropic_a_MHz": {"HSE06": -0.44, "DD-PBE0": 0.62, "r²SCAN": 2.03, "PBEsol": 4.25, "PBEsol on the mesh": 4.14}, "axial_b_MHz": {"HSE06": -2.0, "DD-PBE0": -1.97, "r²SCAN": -1.92, "PBEsol": -1.09, "PBEsol on the mesh": -1.17}, "principal_values_in_HSE06_MHz": [-4.45, 1.7, 1.42], "axis_of_b_in_HSE06": "-0.45 0.26 0.85", "quadrupole_coupling_eQVzz/h_MHz": {"HSE06": -4.21, "DD-PBE0": -4.16, "r²SCAN": -3.95, "PBEsol": -3.78, "PBEsol on the mesh": -3.82}, "η_in_HSE06": 0.02}, {"nucleus": "⁶⁹Ga", "count": 2, "place_Å": "-0.82 2.43 1.51", "from_the_nearest_atom_with_the_most_spin_Å": 1.91, "neighbours": "4 N at 1.91 to 1.94 Å", "spin_on_each_atom": {"HSE06": -0.006, "DD-PBE0": -0.005, "r²SCAN": -0.007, "PBEsol": -0.002, "PBEsol on the mesh": -0.002}, "spin_in_its_sphere_in_HSE06": {"s": -0.006, "p": -0.013, "d": 0.01}, "isotropic_a_MHz": {"HSE06": -97.9, "DD-PBE0": -94.4, "r²SCAN": -97.9, "PBEsol": -72.6, "PBEsol on the mesh": -71.8}, "axial_b_MHz": {"HSE06": -1.4, "DD-PBE0": -1.52, "r²SCAN": -1.96, "PBEsol": -2.14, "PBEsol on the mesh": -2.05}, "principal_values_in_HSE06_MHz": [-101, -97.4, -95.6], "axis_of_b_in_HSE06": "0.63 0.78 -0.05", "quadrupole_coupling_eQVzz/h_MHz": {"HSE06": 12.2, "DD-PBE0": 11.9, "r²SCAN": 11.3, "PBEsol": 9.7, "PBEsol on the mesh": 9.83}, "η_in_HSE06": 0.38}, {"nucleus": "¹⁴N", "count": 1, "role": "the one with the most spin in HSE06", "place_Å": "-1.11 0.64 0.92", "neighbours": "2 Ga at 1.91 Å and 2 Ca at 2.24 to 2.29 Å", "spin_on_each_atom": {"HSE06": 0.821, "DD-PBE0": 0.793, "r²SCAN": 0.762, "PBEsol": 0.547, "PBEsol on the mesh": 0.565}, "spin_in_its_sphere_in_HSE06": {"s": 0.018, "p": 0.525}, "isotropic_a_MHz": {"HSE06": 22.4, "DD-PBE0": 20.3, "r²SCAN": 44.8, "PBEsol": 12.9, "PBEsol on the mesh": 13.2}, "core's_part_of_a_in_HSE06_MHz": -37.7, "axial_b_MHz": {"HSE06": 37.4, "DD-PBE0": 36.4, "r²SCAN": 35.6, "PBEsol": 24.7, "PBEsol on the mesh": 25.4}, "principal_values_in_HSE06_MHz": [97.2, -15.1, -15.0], "axis_of_b_in_HSE06": "0.66 -0.38 0.64", "quadrupole_coupling_eQVzz/h_MHz": {"HSE06": 5.27, "DD-PBE0": 5.06, "r²SCAN": 4.73, "PBEsol": 2.8, "PBEsol on the mesh": 2.95}, "η_in_HSE06": 0.64}, {"nucleus": "⁶⁹Ga", "count": 1, "place_Å": "-3.98 2.30 1.45", "from_the_nearest_atom_with_the_most_spin_Å": 3.36, "neighbours": "4 N at 1.94 to 1.96 Å", "spin_on_each_atom": {"HSE06": -0.002, "DD-PBE0": -0.002, "r²SCAN": -0.002, "PBEsol": -0.001, "PBEsol on the mesh": -0.001}, "spin_in_its_sphere_in_HSE06": {"s": -0.001, "p": -0.001}, "isotropic_a_MHz": {"HSE06": -9.02, "DD-PBE0": -9.7, "r²SCAN": -12.7, "PBEsol": -14.1, "PBEsol on the mesh": -12.8}, "axial_b_MHz": {"HSE06": 0.46, "DD-PBE0": 0.46, "r²SCAN": 0.52, "PBEsol": 0.57, "PBEsol on the mesh": 0.51}, "principal_values_in_HSE06_MHz": [-9.63, -9.32, -8.1], "axis_of_b_in_HSE06": "0.85 -0.49 -0.18", "quadrupole_coupling_eQVzz/h_MHz": {"HSE06": 4.1, "DD-PBE0": 4.04, "r²SCAN": 3.96, "PBEsol": 3.67, "PBEsol on the mesh": 3.9}, "η_in_HSE06": 0.22}, {"nucleus": "¹⁴N", "count": 2, "place_Å": "-2.42 3.26 0.81", "from_the_nearest_atom_with_the_most_spin_Å": 2.94, "neighbours": "4 Ga at 1.93 to 1.96 Å", "spin_on_each_atom": {"HSE06": 0.039, "DD-PBE0": 0.044, "r²SCAN": 0.049, "PBEsol": 0.056, "PBEsol on the mesh": 0.053}, "spin_in_its_sphere_in_HSE06": {"s": 0.002, "p": 0.029}, "isotropic_a_MHz": {"HSE06": 3.81, "r²SCAN": 4.52, "PBEsol": 2.01, "PBEsol on the mesh": 2.19}, "core's_part_of_a_in_HSE06_MHz": -2.18, "axial_b_MHz": {"HSE06": 2.3, "DD-PBE0": 2.52, "r²SCAN": 2.79, "PBEsol": 3.01, "PBEsol on the mesh": 2.82}, "principal_values_in_HSE06_MHz": [8.41, 1.52, 1.5], "axis_of_b_in_HSE06": "-0.60 0.80 -0.03", "quadrupole_coupling_eQVzz/h_MHz": {"HSE06": 0.27, "DD-PBE0": 0.28, "r²SCAN": 0.3, "PBEsol": 0.37, "PBEsol on the mesh": 0.32}, "η_in_HSE06": 0.36}, {"nucleus": "⁶⁹Ga", "count": 2, "place_Å": "-2.39 5.09 1.45", "from_the_nearest_atom_with_the_most_spin_Å": 4.66, "neighbours": "4 N at 1.93 to 1.95 Å", "spin_on_each_atom": {"HSE06": 0.002, "DD-PBE0": 0.003, "r²SCAN": 0.003, "PBEsol": 0.003, "PBEsol on the mesh": 0.003}, "spin_in_its_sphere_in_HSE06": {"p": 0.003, "d": 0.001}, "isotropic_a_MHz": {"PBEsol": -8.96, "PBEsol on the mesh": -5.38}, "axial_b_MHz": {"HSE06": 2.05, "DD-PBE0": 2.25, "r²SCAN": 2.41, "PBEsol": 2.31, "PBEsol on the mesh": 2.42}, "principal_values_in_HSE06_MHz": [-4.61, -4.46, 1.62], "axis_of_b_in_HSE06": "0.04 0.94 0.34", "quadrupole_coupling_eQVzz/h_MHz": {"HSE06": -4.02, "DD-PBE0": -3.99, "r²SCAN": -3.88, "PBEsol": -3.14, "PBEsol on the mesh": -3.26}, "η_in_HSE06": 0.54}, {"nucleus": "⁶⁹Ga", "count": 2, "place_Å": "0.82 3.20 4.06", "from_the_nearest_atom_with_the_most_spin_Å": 4.49, "neighbours": "4 N at 1.94 to 1.95 Å", "spin_on_each_atom": {"HSE06": 0.0, "DD-PBE0": 0.0, "r²SCAN": 0.0, "PBEsol": 0.0, "PBEsol on the mesh": 0.0}, "isotropic_a_MHz": {"HSE06": -3.2, "DD-PBE0": -3.4, "r²SCAN": -4.4, "PBEsol": -4.84, "PBEsol on the mesh": -3.88}, "axial_b_MHz": {"HSE06": 0.23, "DD-PBE0": 0.26, "r²SCAN": 0.27, "PBEsol": 0.4, "PBEsol on the mesh": 0.35}, "principal_values_in_HSE06_MHz": [-3.5, -3.36, -2.74], "axis_of_b_in_HSE06": "0.66 0.49 0.57", "quadrupole_coupling_eQVzz/h_MHz": {"HSE06": -3.09, "DD-PBE0": -3.08, "r²SCAN": -3.12, "PBEsol": -3.22, "PBEsol on the mesh": -3.19}, "η_in_HSE06": 0.65}], "agreement_between_methods": {"about": "Each is against HSE06. The overlap is 1 − Σ|s − s′|/Σ(|s| + |s′|) over all atoms, and is 1 where their spins are the same. The counts and the mean are over the shells above that have a principal value of 5 MHz or more in HSE06, and the mean is of the changes' sizes, in the principal value whose axis lies nearest to that of HSE06's largest.", "DD-PBE0": {"overlap_of_the_atoms'_spins": 0.97, "shells_with_the_same_sign_of_a": "5 of 5", "same_strongest_shell": true, "mean_change_in_the_largest_principal_value_percent": 5}, "r²SCAN": {"overlap_of_the_atoms'_spins": 0.94, "shells_with_the_same_sign_of_a": "5 of 5", "same_strongest_shell": false, "mean_change_in_the_largest_principal_value_percent": 20}, "PBEsol": {"overlap_of_the_atoms'_spins": 0.73, "shells_with_the_same_sign_of_a": "4 of 5", "same_strongest_shell": true, "mean_change_in_the_largest_principal_value_percent": 38}}, "host_crystal": {"space_group": "P6_3mc", "primitive_cell_Å": ["3.1839 0.0000 0.0000", "-1.5920 2.7574 0.0000", "0.0000 0.0000 5.1846"], "supercell_matrix": [[3, -1, 1], [-2, -3, 2], [1, -2, -2]], "nearest_image_Å": 12.6}, "run_times": ["a rough start in PBEsol or PBEsol+U, an HSE06 relaxation, and the couplings in HSE06 and then in the three other methods, and in PBEsol on a mesh, in VASP (156 atoms): 5,213 s on 32 vCPUs (Intel Xeon)."]}